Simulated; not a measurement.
{"formula": "VMoAs4", "space_group": "Cm", "property": "magnetocrystalline anisotropy and orbital moments", "method": {"name": "r²SCAN with spin–orbit coupling, in the projected form, by second variation, summed by tetrahedra", "program": "dft", "known_error": "On 20 ferromagnetic metals in our tests, given their measured structures and orders, it had the measured easy direction for 16 and the anisotropy constant within a factor of two for 10, but another order can reverse its sign. r²SCAN has no unique form for spins that can tilt. On 60 random magnets with small cells, in the DFT code but with smearing, older PAW data and coarser k-meshes, the spin–orbit part in its multicollinear form, which we trust less, differed from the projected form's by a median of 21%, and had the other sign for 6. In the projected form, second variation came within 10% of self-consistent runs for 56 of the 58 of those that had both."}, "notes": ["The anisotropy is for 0 K, and includes the dipolar energy. We haven't tested the orbital moments against measurements.", "An element's sites are numbered as they come in the structure.", "The remaining notes are on the crystal's structure and ground state.", "r²SCAN can give a metal moments that are too large, or that the real one lacks, and can choose the wrong order."], "caution": "Some of these results are doubtful; see the notes after them.", "structure": {"cell": {"a": 9.09, "b": 3.31, "c": 7.597, "beta": 119.64}, "sites": [["V", "2a", 0, 0, 0], ["Mo", "2a", 0.3126, 0, 0.3984], ["As", "2a", 0.013, 0, 0.6724], ["As", "2a", 0.3045, 0, 0.7371], ["As", "2a", 0.5581, 0, 0.2992], ["As", "2a", 0.7515, 0, 0.0933]], "relaxed_in": "r²SCAN", "starting_structure": "a calculated one from the Open Quantum Materials Database"}, "values": {"anisotropy_constant_MJ_per_m3": 0.003, "anisotropy_energy_meV_per_magnetic_atom": 0.0019, "hard_axis": "[−0.96 0 1]", "direction_is_clear_of_the_k_point_error": false, "spin_magnetisation_T": 0.08, "orbital_moments_μB": {"spins along [0.80 0 1]": {"V": -0.015, "Mo": -0.005}, "spins along b": {"V": -0.012, "Mo": -0.008}}}, "ground_state": {"method": "r²SCAN", "program": "dft", "energy_above_hull_meV_per_atom": 0, "magnetic_order": "ferromagnetic"}, "notes_on_the_results": {"notes": ["Spin–orbit coupling is added to the collinear state by second variation. In r²SCAN the spin moments within atomic spheres are V 0.61, Mo 0.17, As2 −0.03, As3 −0.04, As4 −0.05 μB.", "The easiest direction comes out as [0.80 0 1]. Spins along b cost 0.0019 meV per magnetic atom more, and along [−0.96 0 1], the hardest, 0.0745. The barrier between the first two is K = 0.0030 MJ/m³, to within about 0.0137 from the k-points and how they are summed. K is too near its error, so which direction is easier isn't settled.", "In meV per magnetic atom, the energy along b less that along [0.80 0 1] is made of +0.0043 from spin–orbit coupling in second variation with smearing, −0.0014 from removing the smearing and −0.0010 from the dipolar fields between the atoms (without a sample's shape). Half the change in each element's spin–orbit energy is V −0.0012, Mo −0.0025, As +0.0062. That splits what two elements cause together equally between them, and would add up to the first part if second order were exact. Here the shares add up to +0.0025, which is far from it, so they are at best a rough guide to which element causes the anisotropy.", "Orbital moments are means over a site's atoms, projected on orthogonalised (Löwdin) atomic orbitals, in second variation, and positive where parallel to the atom's spin.", "The anisotropy field 2|K|/M would be 0.092 T and the hardness 0.75, but no field, magnetic hardness or energy product is given as a value, since K's sign isn't settled.", "The dipolar part is summed over the spin density of the run without spin–orbit coupling. It leaves out each atom's field on itself, taking an atom to be all the points that lie nearest to it. With touching spheres as the atoms, it would be −0.0011 meV per magnetic atom, in place of −0.0010.", "In its projected form, r²SCAN sees the spin density only along the direction that is being tested, so a tilt of the spins away from that direction has no exchange field.", "The finest k-mesh has 10,800 points. The directions' energies are summed on it by tetrahedra, which have no smearing but converge more slowly with the k-mesh. The density, the spin and orbital moments and the elements' shares have a Gaussian smearing of 0.1 eV. The PAW data and the cutoff, of 495 eV, are the defaults of the DFT code."]}, "run_times": {"this_property": ["r²SCAN single point (6 atoms, 400 k-points, spin-polarised): 74 s on 4 vCPUs (Intel Xeon).", "NumPy and SciPy, dipolar sum over the spin density: 6 s on 4 vCPUs (Intel Xeon).", "r²SCAN single point with force-theorem magnetic anisotropy, continued from the converged state, 2 runs (6 atoms, 400 k-points, spin-polarised): 12 min (3,200-point k-mesh for the non-self-consistent bands) and 31 min (10,800-point k-mesh for the non-self-consistent bands) on 4 vCPUs (Intel Xeon).", "Together these used 3.0 vCPU-hours."]}}